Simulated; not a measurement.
{"formula": "Y3RhPt2Zn2Sn", "space_group": "Amm2", "property": "optical response and colour of a metal", "method": {"name": "r²SCAN", "program": "dft", "known_error": "In our tests on 21 metals, its reflectance near 633 nm missed the measured one by 4 percentage points in the median, but by 19 to 28 in copper, TiN and AuAl₂, and in an earlier test by 38 in VN."}, "notes": ["The spectrum is that of independent particles, without local fields or spin–orbit coupling. The free electrons' damping isn't calculated, but taken as 0.1 eV. The transitions between bands are smeared by 0.1 eV, and their lifetimes, which would smooth peaks and dips, are left out.", "A reflectance is a flat surface's at normal incidence, and the colour is that of its mirror reflection in daylight. They and ε are means over polarisations. The film is free-standing and has that mean ε, and the sunlight is AM1.5G. The sphere is far smaller than the wavelength, and a value for a range is a mean over photon energy. The dip is the lowest clear local minimum from 390 to 750 nm, and its place is only rough.", "The lowest plasmon is taken as the first energy at which ε₁ rises through zero with an ε₂ under 2, or under 5 if that zero is sharp. The strongest peak of energy loss can lie far higher. Over 8 eV ε₁ often grazes zero, so the plasmon can be many eV wide, and another zero could have counted. Its energy hasn't been tested against measurement."], "values": {"unscreened_plasma_energy_of_free_electrons_eV": 3.45, "least_unscreened_plasma_energy_over_polarisations_eV": 2.64, "polarisation_of_plasmon_and_onset": "along a", "lowest_plasmon_eV": 13.64, "interband_onset_eV": null, "reflectance_percent": {"450 nm": 47, "550 nm": 44, "633 nm": 47, "650 nm": 48}, "permittivity_at_633_nm": {"ε1": -0.44, "ε2": 13}, "dip_in_reflectance": {"wavelength_nm": 520, "reflectance_percent": 44}, "interband_ε2": {"0.5 eV": 101, "0.75 eV": 54, "1 eV": 32, "1.25 eV": 24, "1.5 eV": 15, "2 eV": 12, "3 eV": 13, "5 eV": 8.0}, "plasmonic_quality_−ε1/ε2_at_633_nm": 0.03, "colour_CIELAB": {"L*": 73, "a*": 3, "b*": -2, "C*": 4}, "sunlight_absorbed_by_an_opaque_piece_percent": 42, "daylight_through_a_10_nm_film_percent": 33, "width_of_hyperbolic_range_eV": 0.0, "absorption_of_a_small_sphere_in_water_um2_per_um3": {"400 to 700 nm": 17, "700 to 1350 nm": 7.2}, "mean_interband_ε2_from_800_to_2500_nm": 40}, "structure": {"cell": {"a": 3.848, "b": 12.785, "c": 7.341}, "sites": [["Y", "2a", 0, 0, 0], ["Y", "4d", 0, 0.2067, 0.4009], ["Rh", "2a", 0, 0, 0.6156], ["Pt", "4e", 0.5, 0.1672, 0.1035], ["Zn", "4e", 0.5, 0.1268, 0.728], ["Sn", "2b", 0.5, 0, 0.3642]], "relaxed_in": "r²SCAN", "starting_structure": "a calculated one from the Open Quantum Materials Database"}, "ground_state": {"method": "r²SCAN", "program": "dft", "energy_above_hull_meV_per_atom": 31, "magnetic_order": "none"}, "notes_on_the_results": {"notes": ["The free electrons' plasma energy is 3.45 eV (4.5 along a, 2.8 along b and 2.6 along c). The plasmon is given for light polarised along a, where the crystal conducts best. That polarisation's ε₁ first rises through zero at 1.89 eV, but with an ε₂ of 11 that is too damped to count as a plasmon. The lowest zero that is sharp, or has little loss, is the plasmon at 13.64 eV.", "For light polarised along a, the ε₂ of the transitions between bands is already over 1 at 0.3 eV, the lowest energy that is looked at, so no onset is given. A clear window, in which it stays under 1 just above the plasmon, is looked for only where the plasmon lies under 5 eV.", "At 633 nm, by axis, ε is 1.1 + 11i along a, −2.4 + 13i along b and −0.06 + 14i along c. Depending on the polarisation, it reflects 43% along a, 51% along b and 48% along c, a contrast of 8 points.", "The absorption of a small sphere of it in water has no strong, clear peak between 0.5 and 5 eV, but rises to 65 μm² per μm³ by 5 eV. The sphere's plasmon needs ε₁ near −3.5 and a small ε₂.", "From 2.56 eV to 4.05 eV, ε₁ is negative for one polarisation and positive for another, and that is the widest of several such stretches. But to count as hyperbolic it has to be larger in size than ε₂ in both, and no such range is 0.05 eV wide. Within that stretch it comes nearest at 3.56 eV, where ε is −0.99 + 12i along a, 2.1 + 11i along b and −2.8 + 12i along c."]}, "run_times": {"this_property": ["r²SCAN single point with independent-particle optics (9 atoms, 360 k-points, 180-point k-mesh for the optics, 148 bands, k·p interpolation between the k-points): 99 s on 4 vCPUs (AMD EPYC)."]}}